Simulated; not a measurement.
{"step": "Ni(tmeda)Cl2* + SiI3* → Ni(tmeda)Cl* + SiClI3*", "abbreviations": {"tmeda": "tetramethylethylenediamine, C6H16N2"}, "face": "δ-Ni₂Si(100)", "about": "Part of a network of reactions for the thermal atomic layer deposition of Ni2Si on itself. The slab was cut from the crystal at rev-vdW-DF2's lattice (a = 5.016, b = 3.715, c = 7.040 Å), and is 6.9 Å thick, with its lowest 44% of atoms held and Ni outermost. In rev-vdW-DF2 it had the lowest surface energy, by only 1 to 3%, of 57 endings of 9 low-index faces that aren't polar, each in its smallest cell, at chemical potentials midway between those of the film's equilibria with its two neighbouring solids. In rev-vdW-DF2's tests of this slab with Cl, CO and an adatom, a finer k-mesh than the energies' moved an energy of adsorption by up to 0.007 eV (0.5%), a wider cell (where the site was the same) by 0.009 eV (0.7%), and more held layers by 0.07 eV (5.0%), where the percentages are of those energies' mean size. The film is taken to be this form of the crystal, though it may grow in another, or be amorphous.", "method": "Plane-wave PAW DFT in our DFT code. rev-vdW-DF2 made the structures and vibrations, from starts that learned potentials proposed, and r²SCAN+rVV10, optB88-vdW and RPBE are single points on those structures. optB88-vdW is close kin to rev-vdW-DF2, so their agreement shows little, and RPBE has no dispersion, so it binds large fragments too weakly. A star marks what is adsorbed. Each fragment is alone in its cell on a clean face, where a film that grows is crowded and rough. Energies are electronic, with no zero-point energy unless they say so. The slab is Ni72Si36, with its lowest 48 atoms held, in a cell of 1.57 nm² by 25 Å, with a dipole correction. Its k-mesh is 2×2 shifted for structures and 2×2 shifted for energies, which are extrapolated from a Gaussian smearing of 0.2 eV. Each energy had a search for lower electronic states. rev-vdW-DF2's also tested for a magnet, and the other methods have spin only where it found one. Wavenumbers are with the slab held still, so by the reduced mass the stretch of a bond to one of its atoms is too low, by up to about half where that atom is much the lighter. Reactants and products are each at their lowest found, and apart, from runs that aren't among those timed here. For a metal complex that any cycle doses, a whole silane, H2, O2, O3 and N2O, that is only among the forms in which it lands from the gas. Atoms count as bonded within 1.22 times the sum of their covalent radii plus 0.1 Å, and hollows of different stacking aren't told apart.", "search": "The learned potential PET-MAD began 36 scans and 80 guesses with the bonds half made, and refined the lowest. Another learned potential climbed from 32 copies of the lowest tops. DFT tried 2 of the lowest paths, and a lower one may exist. Moves between sites and conformers are taken to be faster than the step. One calculator jumped between all these structures, which is the likely cause of any warning on its trajectory's energy.", "known_errors": ["Against 15 barriers of small molecules on Ru, Rh, Ir and NiAl, derived from measurements (three are those of functionals that match molecular beams, one of them RPBE), the mean absolute error was 0.41 eV (46% of the mean size) in rev-vdW-DF2, 0.50 (55%) in r²SCAN+rVV10, 0.35 (39%) in optB88-vdW and 0.16 (18%) in RPBE. On average rev-vdW-DF2 put the 7 from the gas 0.56 eV (77%) too low, the 5 splittings on the surface 0.29 eV (31%) too low and the 3 recombinations 0.28 eV (22%) too high. In rev-vdW-DF2, 29 differences between them of over 0.2 eV (0.87 on average) were 58% off, and 86% had the right sign. So rev-vdW-DF2 missed our pass mark (0.2 eV and 25%, with differences under 50% off and 85% right in sign). RPBE met it. Trends between faces are barely tested. No measured case had a halogen, a precursor or a large ligand, or was on Mo or a silicide.", "In all 26 whole reactions that were checked against tabulated enthalpies (of metal halides, carbonyls and RuO₄), all four methods put the way from the gaseous precursor to the film too far uphill, by a mean 1.6 to 1.9 eV a molecule (47% to 57% of the mean size). Their spread doesn't show this error, and how it's shared among the steps is unknown.", "A random 162 steps were searched again on PET-MAD alone, about three times as hard and from another seed. In rev-vdW-DF2 its top was over 0.1 eV lower (about 14% of a typical barrier) in 24, and that much higher in 11. Only 10 of the lower ones were converged saddles that lead to the products, and those were at most 0.5 eV lower.", "As a test of the program alone, VASP made r²SCAN+rVV10 single points on the same structures for 1099 steps of smaller fragments without spin. Its barriers differed from our DFT code's by a mean 0.004 eV (0.6% of their mean size), and by at most 0.03."], "outcome": "On the lowest proposed path DFT couldn't converge this step's saddle, so the barrier is only an estimate, which may be too high or too low. The top is no stationary point: DFT relaxed it with its reacting coordinates held where PET-MAD's path was highest, and with springs on any other bond within the adsorbate that was about to part. ", "reaction_energy_eV": {"rev-vdW-DF2": 0.1, "r²SCAN+rVV10": 0.16, "optB88-vdW": 0.15, "RPBE": 0.34, "range": "0.24 eV, 128% of their mean size (0.06 eV without RPBE)", "signs": "agree"}, "in_rev-vdW-DF2": {"apart": {"Ni(tmeda)Cl2*": "Cl to 1 Ni (×2)", "SiI3*": "I to 1 Ni; Si to 2 Ni; I to 2 Ni", "Ni(tmeda)Cl*": "Ni to 2 Ni and 2 Si; N to 1 Ni; Cl to 2 Ni", "SiClI3*": "I to 1 Ni (×2)"}, "at_the_top": {"bonds_to_the_slab_Å": {"Ni1–Si(s)": [2.42], "Ni1–Ni(s)": [2.6], "Cl26–Ni(s)": [2.21], "Cl27–Ni(s)": [2.33, 2.37], "I28–Ni(s)": [2.67], "Si29–Ni(s)": [2.19], "I30–Ni(s)": [2.53]}, "own_bonds_Å": {"C2–N6": 1.47, "N6–C7": 1.48, "N6–C11": 1.48, "C11–C14": 1.51, "Ni1–N17": 2.0, "C14–N17": 1.49, "N17–C18": 1.48, "N17–C22": 1.48, "Ni1–Cl26": 2.23, "I28–Si29": 2.62, "Si29–I30": 3.0, "Si29–I31": 2.58}, "bader_charge_e": -0.57, "bader_charges_e": {"Ni1": 0.44, "C2": 0.29, "N6": -0.94, "C7": 0.31, "C11": 0.31, "C14": 0.28, "N17": -0.93, "C18": 0.28, "C22": 0.28, "Cl26": -0.51, "Cl27": -0.54, "I28": -0.3, "Si29": 0.85, "I30": -0.32, "I31": -0.41}, "work_function_eV": {"clean": 4.96, "with_it": 4.34}, "d_band_centre_of_the_bonded_atoms_when_clean_eV": -1.44, "largest_move_of_a_slab_atom_Å": 0.43, "structure_Å": "Ni1 0.00 0.00 1.67; C2 0.96 -2.81 2.38; H3 1.88 -2.53 1.86; H4 1.16 -3.71 2.99; H5 0.18 -3.06 1.64; N6 0.51 -1.69 3.23; C7 1.56 -1.46 4.24; H8 1.67 -2.35 4.89; H9 1.31 -0.59 4.86; H10 2.51 -1.26 3.74; C11 -0.77 -2.02 3.89; H12 -0.89 -3.11 4.00; H13 -0.77 -1.59 4.90; C14 -1.94 -1.46 3.10; H15 -2.87 -1.53 3.69; H16 -2.10 -2.01 2.15; N17 -1.69 -0.03 2.73; C18 -1.30 0.79 3.90; H19 -1.20 1.83 3.58; H20 -2.08 0.74 4.68; H21 -0.34 0.47 4.32; C22 -2.95 0.53 2.20; H23 -2.77 1.56 1.85; H24 -3.29 -0.07 1.35; H25 -3.72 0.54 2.98; Cl26 2.12 0.64 1.93; Cl27 0.31 3.80 1.79; I28 -1.37 7.07 2.09; Si29 -2.46 4.69 2.03; I30 -5.36 5.39 2.40; I31 -2.38 4.25 4.57; Si(s) -1.03 0.21 -0.50; Ni(s) 0.11 2.13 0.18; Ni(s) 3.17 0.18 0.04; Ni(s) 1.37 4.28 -0.28; Ni(s) -1.70 6.28 -0.43; Ni(s) -3.01 4.07 0.01; Ni(s) -6.13 6.04 0.07"}}, "notes": ["Ni(tmeda)Cl2* is taken as it lands from the gas, with no full bond from its Ni to the slab. A form with one may be much lower, and may be the one in which it lands on another face.", "SiClI3* is taken as it lands from the gas, with no full bond from its Si to the slab. A form with one may be much lower, and may be the one in which it lands on another face.", "Whatever has over nine atoms other than H is in a wider cell than the rest. Each energy is taken against its own cell's clean slab.", "Past the top further bonds part, to give Ni(tmeda)Cl* + SiClI2* + I*, so the path doesn't end at the equation's products, and any backward rate follows only from detailed balance."], "run_times": ["a search for a fragment's poses with the learned potential PET-MAD (135 atoms): 1,835 s on 16 vCPUs (AMD EPYC).", "a search for a step's saddles with the learned potential PET-MAD (139 atoms): 5,200 s on 16 vCPUs (AMD EPYC).", "rev-vdW-DF2 search for a saddle and its ends in our DFT code, with the learned potential PET-MAD choosing the steps (139 atoms): 37,488 s on 16 vCPUs (Intel Xeon).", "rev-vdW-DF2 relaxation of a slab in our DFT code (108 atoms): 70 s on 16 vCPUs (AMD EPYC).", "rev-vdW-DF2 single point on a slab in our DFT code, with a search for lower electronic states, 3 runs (108 to 139 atoms): 65 to 739 s each on 16 vCPUs (AMD EPYC).", "r²SCAN+rVV10 single point on a slab in our DFT code, with a search for lower electronic states, 2 runs (108 to 139 atoms): 272 to 554 s each on 16 vCPUs (AMD EPYC, Intel Xeon).", "optB88-vdW single point on a slab in our DFT code, with a search for lower electronic states, 2 runs (108 to 139 atoms): 63 to 76 s each on 16 vCPUs (AMD EPYC).", "RPBE single point on a slab in our DFT code, with a search for lower electronic states, 2 runs (108 to 139 atoms): 70 to 77 s each on 16 vCPUs (AMD EPYC).", "searches for saddles and their ends with a learned potential, and not DFT (139 atoms): 28 s on one shared H100.", "rev-vdW-DF2 force constants of an adsorbate by finite differences in our DFT code, 6 runs (139 atoms): 838 to 2,812 s each on 16 vCPUs (AMD EPYC, Intel Xeon)."]}